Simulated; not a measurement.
{"formula": "Ra2SrSe3", "space_group": "P-3m1", "property": "point defect", "of": {"defect": "K on Ra's site"}, "method": {"name": "r²SCAN+rVV10 supercell at one k-point, searched from several starting structures in PBEsol, corrected for its size, and set against HSE06's band edges", "program": "VASP 6.6.1, with our DFT code for the band edges and the permittivity, and pydefect 0.10.1 for the correction", "known_error": "Twenty-four acceptors' levels were 0.26 eV from measured ones on average, and mostly too deep, and localised holes were up to 0.8 eV too deep; formation energies were 0.5 eV off for Schottky and Frenkel pairs, nearly all in halides, and a like calculation of neutral oxygen vacancies was 0.8 eV off."}, "notes": ["Charges from +1 to −1 were calculated, in a supercell of 54 atoms whose images lie 14.0 Å apart. There, at one mean-value k-point, away from Γ, VASP relaxed ten defect structures with PBEsol, and then, with r²SCAN+rVV10, the best at each charge that the defect held. A relaxation stops, often at its first step in the second functional, once it is predicted to gain under 4 meV more in the first or 8 meV in the second, and that gain is counted. One that runs out of steps may have up to 50 meV left. The size correction (after Kumagai and Oba) uses a static permittivity of 11.4 to 11.6 by axis.", "The remaining notes are on the crystal's structure and ground state.", "Nearly all the compounds of Ra from which the hull is built are copies of like elements' compounds, so a missing competing phase is likelier than usual.", "The gap in r²SCAN+rVV10 is typically 20 to 30% too narrow, by our tests.", "With spin–orbit coupling a gap in r²SCAN+rVV10 is usually too narrow, so it needn't be nearer the real one than the gap without."], "caution": "Some of these results are doubtful; see the notes after them.", "values": {"host_band_gap_eV": 2.96, "stable_charges": [0, -1], "further_charges_may_be_stable": true, "transition_levels": [{"charges": "0/-1", "above_valence_band_eV": 0.48, "below_conduction_band_eV": 2.47, "kind": "hole localised at the defect"}], "formation_energy_with_fermi_level_at_valence_band_top_eV": {"+1": 1.18, "0": 0.85, "-1": 1.34}, "formation_energy_with_fermi_level_in_mid_gap_eV": -0.14, "growth_for_these_energies": {"favours_the_defect": "most", "chemical_potentials_from_elements_at_0_K_eV": {"K": -1.7, "Ra": -3.98}, "in_equilibrium_with": ["the phases into which the crystal would decompose, in its place", "solid RaSe (structure by analogy)", "solid K₂Se₂ from the Materials Project"]}, "unpaired_electrons": {"0": 1, "-1": 0}, "capture_of_a_carrier": {"charge_before": 0, "captures": "electron", "zero_phonon_line_eV": 2.47, "relaxation_energy_eV": 0.47, "mean_phonon_energy_meV": 16, "huang_rhys_factor": 30.0, "classical_barrier_to_nonradiative_capture_eV": 2.13, "emission_peak_if_radiative_eV": 2.0, "emission_width_at_300_K_eV": 0.37}}, "structure": {"cell": {"a": 4.67, "c": 11.512}, "sites": [["Ra", "2d", "1/3", "2/3", 0.3243], ["Sr", "1a", 0, 0, 0], ["Se", "1b", 0, 0, 0.5], ["Se", "2d", "1/3", "2/3", 0.8514]], "relaxed_in": "r²SCAN+rVV10", "starting_structure": "a guess, made by putting other elements into another crystal's structure, with its cell estimated from like compounds, by learned potentials and a fit to DFT's volumes"}, "ground_state": {"method": "r²SCAN+rVV10", "program": "our DFT code", "energy_above_hull_meV_per_atom": 22, "magnetic_order": "none"}, "notes_on_the_results": {"notes": ["Aligned by the mean electrostatic potential, HSE06's valence-band top lies 0.33 eV below r²SCAN+rVV10's, and its conduction-band bottom 0.17 eV above r²SCAN+rVV10's, whose gap is 2.46 eV with the supercell's settings. These values leave out spin–orbit coupling, which narrows the ground state's gap by 0.14 eV. Unless it is said below, a deep level stays put while those edges move, so its depth changes by that edge's shift.", "At the level (0/−1) the hole is localised on a single Se (one with 1 K, 2 Ra and 3 Sr neighbours). Its energy is taken from the orbital that it empties, in the distorted cell with that orbital filled, since r²SCAN would spread it out, and moves with the valence-band top from r²SCAN to HSE06. It isn't known whether the defect can turn positive, since no starting structure put a second hole into the first one's distortion.", "At a charge of −1, it has 6 Se at 3.41 Å, where Ra had 6 Se at 3.37 Å. At a charge of 0 the defect has the localised hole. 61% of its orbital is on one Se, with 11% on another Se nearby. The first Se's 3 bonds to Sr, of 3.16 Å, lengthen by between 0.06 and 0.12 Å, its 2 bonds to Ra, of 3.34 Å, lengthen by 0.15 Å, and its bond to K, of 3.42 Å, lengthens by 0.15 Å.", "At a charge of +1 it or the atoms near it can rearrange, but the best such structure that was found misses being stable by 0.33 eV where it comes nearest: it has 6 Se at 3.12 to 3.52 Å, where Ra had 6 Se at 3.37 Å, and lies 0.6 Å off the site, and 2 Se atoms have moved 1.1 Å towards the defect's site, and two Se have formed a bond of 2.44 Å.", "These energies put the crystal 22 meV per atom above its competing phases of other formulas, which is within the functional's error, so it is taken as level with them, which narrows the chemical potentials' range or fixes them.", "At a charge of 0 the defect can capture an electron from the conduction-band bottom, which frees 2.47 eV. The atoms then move, by 3.6 amu^½ Å in mass-weighted distance, and give 0.47 eV to phonons, so the emission peaks at 2.00 eV. Of that relaxation, 0.19 eV is the correction for the cell's size, mostly for the ions' polarisation beyond it. The motion and its forces are only those within the cell. By the forces that set off that motion, the phonons' mean energy is 16 meV, and so the Huang–Rhys factor is 30. That makes the band 0.20 eV wide at half its height in the cold, and 0.37 eV at 300 K. The two states' parabolas cross 2.1 eV up, which is the classical barrier to capture without light. Any error in HSE06's gap passes into these energies. Stiff modes rule the phonons' mean energy, so the Huang–Rhys factor is a lower bound. In our tests in GaN, this method's emission peaks were 0.15 to 0.9 eV too low.", "With the Fermi level less than 1.62 eV below the conduction-band bottom its energy is below zero, so it would form until it had pushed the Fermi level back.", "Only the nearest neighbours are listed, so longer bonds may be left out. HSE06 often makes so wide a gap too narrow, by a few tenths of an eV or, in the widest, by over 2 eV, so levels may lie further from one edge or both than is given, and one just inside the true gap may be missed. The edges' error also passes into the formation energies of charged states, and of those with a shallow or localised carrier."]}, "run_times": {"this_property": ["Our DFT code, r²SCAN single point, 2 runs (6 atoms): 9 s (50 k-points) and 15 s (243 k-points) on 4 vCPUs (Intel Xeon).", "Our DFT code, r²SCAN single point with band energies, 3 runs (6 atoms): from 8 s (72 k-points, bands at 4 k-points) to 17 s (50 k-points, bands at 52 k-points) on 4 vCPUs (Intel Xeon), summing to 38 s.", "Our DFT code, HSE06 single point with band energies (6 atoms, 50 k-points, bands at 1 k-point): 1.7 min on 16 vCPUs (Intel Xeon).", "Our DFT code, r²SCAN DFPT Γ-point phonons, permittivity and Born charges with their ground state (6 atoms, 72 k-points, 72-point k-mesh for the field's response in a reduced basis, 400-point k-mesh for the sum of the electric susceptibility): 3.1 min on 16 vCPUs (Intel Xeon).", "pydefect, finite-size charge corrections, 12 runs: 2 to 3 s each on 4 vCPUs (AMD EPYC), summing to 31 s.", "Its runs, timed or not, include those on the perfect crystal, and any on an element, but not those behind its hull of competing phases."]}}